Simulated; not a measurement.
{"formula": "Na2LiCdCl5", "space_group": "Cmc2_1", "property": "band gap", "method": {"name": "HSE06, without phonons or spin–orbit coupling, but for the values that name the coupling", "program": "dft"}, "notes": ["Coordinates of k are in the reciprocal axes of the conventional cell."], "caution": "The crystal's structure or ground state is in some doubt; see the notes after the results.", "values": {"band_gap_eV": 5.14, "gap_type": "indirect", "valence_top_at": "zone-boundary point k = (0, 1, 0)", "conduction_bottom_at": "Γ", "least_direct_gap_eV": 5.28, "least_direct_gap_at": "Γ", "band_gap_with_spin_orbit_eV": 5.13}, "structure": {"cell": {"a": 3.884, "b": 16.345, "c": 12.954}, "sites": [["Na", "4a", 0, 0.0807, 0], ["Na", "4a", 0, 0.1237, 0.3309], ["Li", "4a", 0, 0.4389, 0.2226], ["Cd", "4a", 0, 0.2228, 0.6199], ["Cl", "4a", 0, 0.0635, 0.6199], ["Cl", "4a", 0, 0.2668, 0.981], ["Cl", "4a", 0, 0.2913, 0.2603], ["Cl", "4a", 0, 0.3781, 0.6518], ["Cl", "4a", 0, 0.5012, 0.3824]], "relaxed_in": "r²SCAN", "starting_structure": "a calculated one from the Alexandria database"}, "ground_state": {"method": "r²SCAN", "program": "dft", "energy_above_hull_meV_per_atom": 31, "band_gap_eV": 4.43, "magnetic_order": "none"}, "notes_on_the_results": {"notes": ["The gap with spin–orbit coupling is HSE06's, less the 0.01 eV that the coupling takes from the gap in r²SCAN on this structure.", "The remaining notes are on the crystal's structure and ground state.", "The crystal's relaxation moved far from the starting structure."], "on_the_method": {"known_error": "In our tests on ten ionic halides to which it gave 4 to 6 eV, HSE06 was 1.1 to 2.6 eV narrower than the measured band gap."}}, "run_times": {"this_property": ["HSE06 single point with band energies (18 atoms, 20 k-points, bands at 6 k-points): 36 s on 16 vCPUs (Intel Xeon).", "r²SCAN+SOC single point with band energies (18 atoms, 24 k-points, with a search for the band edges over many further k-points): 97 s on 16 vCPUs (Intel Xeon).", "Together these used 35 vCPU-minutes.", "Of these, the runs added for a study of the band edges with spin–orbit coupling (methods run: r²SCAN+SOC) used 26 vCPU-minutes.", "A calculation may also rest on runs that weren't added for it."]}}